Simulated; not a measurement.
{"formula": "Mn2CoSb", "space_group": "Imm2", "property": "relaxed structure and formation energy", "method": {"name": "r²SCAN", "program": "dft", "known_error": "On magnetic metals in our tests, it missed measured formation enthalpies by 0.08 eV per atom and volumes by 2% on average. Its competing phases and elements may have used one too. Put on one zero, their energies agreed within 0.13 meV per atom in nine of ten, but about one magnetic run in fifty ended in another state."}, "notes": ["A learned potential took the relaxation's first steps, and DFT finished it. No distortion of lower symmetry was looked for, except any that an order of spins or orbitals brings, so the crystal may be unstable against one.", "The values with spin–orbit coupling rest on a further run, with no atom moved and the spins started along c. All the others leave it out.", "The hull is built from a list of measured and predicted phases of these elements, in the same method. Most of those were relaxed by a learned potential and then loosely by DFT, which in a few left the potential's cell as it was.", "In our tests the cohesive energies of 22 transition metals missed by 0.4 eV per atom on average, and a compound carries its elements' errors in proportion.", "The states at the Fermi level are averaged over about 0.1 eV.", "A label such as Mn1 counts that element's sites, in the structure's order.", "r²SCAN puts the magnetic metals Cr, Fe and Co too low in energy beside many of their compounds, so one that has been made can seem unstable, most of all where that element is among its competing phases. In our tests, the formation energies of CoSb, Co₂P, Zr₂Co, HfCo₂, FeGe, FeSi and Cr₃Si lay about 0.1 to 0.2 eV per atom above measured ones, but those of Pt's alloys with Cr or Fe (CrPt₃, FePt, FePt₃ and Fe₃Pt) lay about as far below.", "r²SCAN can give a metal moments that are too large, or that the real one lacks, and can choose the wrong order.", "r²SCAN's large moments on Mn made several metals' volumes over 5% too large in our tests."], "caution": "Some of these results are doubtful; see the notes after them.", "values": {"formation_energy_eV_per_atom": 0.0, "energy_above_hull_meV_per_atom": 215, "cohesive_energy_eV_per_atom": 3.43, "band_gap_eV": 0.0, "states_at_fermi_level_per_eV_per_atom": 0.57, "unenhanced_sommerfeld_coefficient_mJ_per_K2_per_mol_of_atoms": 1.35, "density_g_per_cm3": 7.96, "volume_Å3_per_atom": 15.15, "magnetic_order": "antiferromagnetic", "kind_of_order_is_decided_in_this_method": true, "net_moment_μB_per_formula_unit": 0.0, "formation_energy_with_spin_orbit_eV_per_atom": 0.002, "band_gap_with_spin_orbit_eV": 0.0, "states_at_fermi_level_with_spin_orbit_per_eV_per_atom": 0.58, "dimensions_of_bonding": 3, "is_polar": true, "nearest_neighbours_Å": {"Mn–Co": 2.69, "Co–Sb": 2.75, "Mn–Mn": 2.75}, "neighbours": {"Mn1": "4 Mn (2 at 2.75 and 2 at 2.82 Å), 4 Sb (2 at 2.77 and 2 at 2.79 Å) and 4 Co at 2.77 Å [cuboctahedron]", "Mn2": "4 Co (2 at 2.69 and 2 at 2.87 Å), 4 Mn (2 at 2.75 and 2 at 2.82 Å) and 4 Sb at 2.77 Å [cuboctahedron]", "Co": "8 Mn (2 at 2.69, 4 at 2.77 and 2 at 2.87 Å) and 4 Sb (2 at 2.75 and 2 at 2.81 Å) [cuboctahedron]", "Sb": "4 Co (2 at 2.75 and 2 at 2.81 Å) and 8 Mn (6 at 2.77 and 2 at 2.79 Å) [cuboctahedron]"}, "shortest_distances_of_other_pairs_Å": {"Co–Co": 3.86, "Sb–Sb": 3.86}, "lowest_mixture_of_other_formulas": [{"formula": "Mn2Co", "space_group": "I4/mmm", "share_of_atoms": 0.375, "formation_energy_eV_per_atom": -0.227, "structure_is_from": "our own calculations"}, {"formula": "MnCoSb", "space_group": "Fm-3m", "share_of_atoms": 0.375, "formation_energy_eV_per_atom": -0.191, "structure_is_from": "the Materials Project"}, {"formula": "MnSb", "space_group": "P6_3/mmc", "share_of_atoms": 0.25, "formation_energy_eV_per_atom": -0.235, "structure_is_from": "the Materials Project"}], "energy_above_that_mixture_meV_per_atom": 215}, "measured": ["Measured on Mn2CoSb (F-43m): saturation moment per atom 0.98 μB (polycrystal, 5 K, SQUID)."], "structure": {"cell": {"a": 3.857, "b": 3.98, "c": 7.893}, "sites": [["Mn", "2a", 0, 0, 0], ["Mn", "2b", 0, 0.5, 0.2524], ["Co", "2a", 0, 0, 0.5149], ["Sb", "2b", 0, 0.5, 0.7556]], "relaxed_in": "r²SCAN", "before_relaxation": {"source": "a calculated one from the Materials Project", "space_group": "F-43m", "cell": {"a": 5.991}, "sites": [["Mn", "4a", 0, 0, 0], ["Mn", "4c", 0.25, 0.25, 0.25], ["Co", "4b", 0.5, 0.5, 0.5], ["Sb", "4d", 0.75, 0.75, 0.75]]}}, "notes_on_the_results": {"notes": ["The crystal's relaxation began in space group F-43m with 4 atoms in the primitive cell, and didn't keep that symmetry.", "The formation energy is relative to antiferromagnetic δ-Mn (lower in r²SCAN than its usual form), ferromagnetic fcc Co (lower in r²SCAN than its usual form) and rhombohedral Sb.", "Another structure of this formula, one from the Materials Project in space group F-43m, lies 19 meV per atom above the crystal.", "Against the structure on which the magnetic orders were first compared, the lowest one's relaxation strains the crystal by up to 23.7% and shifts atoms by up to 0.06 Å."]}, "run_times": {"relaxation_and_ground_state": ["r²SCAN single point, 4 runs (spin-polarised): from 10 s (4 atoms, 6×6×6 k-mesh) to 4.2 min (8 atoms, 512 k-points, light settings) on 4 vCPUs, summing to 7.8 min.", "r²SCAN single point (8 atoms, 512 k-points, spin-polarised, light settings): 2.3 min on 16 vCPUs (AMD EPYC).", "r²SCAN relaxation (4 atoms, 9×9×9 k-mesh, spin-polarised, 9 steps): 20 s on 4 vCPUs (Intel Xeon).", "r²SCAN relaxation, 10 runs (spin-polarised): from 10 s (8 atoms, 320 k-points, 2 steps) to 41 s (8 atoms, 320 k-points, 11 steps) on 16 vCPUs (AMD EPYC), summing to 4.2 min.", "r²SCAN single point, 12 runs (spin-polarised): from 7 s (4 atoms, 9×9×9 k-mesh, light settings) to 39 s (8 atoms, 512 k-points, light settings) on 4 vCPUs, summing to 4.7 min.", "r²SCAN single point, 4 runs (8 atoms, spin-polarised): from 10 s (864 k-points) to 23 s (770 k-points) on 16 vCPUs (AMD EPYC), summing to 77 s.", "r²SCAN single point, with its SCF unconverged (8 atoms, 512 k-points, spin-polarised, light settings): 8.5 min on 4 vCPUs (AMD EPYC).", "r²SCAN single point with band energies (8 atoms, 770 k-points, bands at 324 k-points, spin-polarised): 29 s on 16 vCPUs (AMD EPYC).", "r²SCAN single point with density of states (8 atoms, 144 k-points, 1,152-point k-mesh for the density of states, spin-polarised): 17 s on 16 vCPUs (AMD EPYC).", "r²SCAN+SOC single point with density of states (8 atoms, 144 k-points, 1,152-point k-mesh for the density of states): 2.0 min on 16 vCPUs (AMD EPYC).", "Together these used 4.2 vCPU-hours."]}}